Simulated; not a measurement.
{"series": "H at the O vacancy of amorphous Al₂O₃ in a stack of amorphous Al₂O₃ on amorphous InGa₃Zn₂O₈, by its depth at interface 1, amorphous InGa₃Zn₂O₈ under amorphous Al₂O₃", "what_changes": "its depth, and with it the local bonds and strain, which differ from site to site", "about": "These values are gathered from the members' own records, and the series may have further members that aren't given here. A pair of members is compared in the methods that have both. The methods disagree on it if two put it in opposite orders, each by more than any stated margin, and it's otherwise too close to tell if one is within that margin. Signs are counted likewise. A percentage is null where the mean size is within the margin. Agreement between methods doesn't show that they're right.", "quantities": [{"quantity": "the binding energy against the free atoms or radicals, in eV, with the Fermi level at mid-gap in amorphous InGa₃Zn₂O₈", "methods_and_checks": ["Plane-wave PAW DFT, with waves that fade out about a cutoff of 510 eV and end at 561, the one k-point (¼, ¼, ¼) and 0.01 eV of Gaussian smearing. The meta-GGA r²SCAN and the screened hybrid HSE06 each relaxed all the atoms, at a fixed lattice. The learned potential PET-MAD proposed the forms. Each defect is in its lowest held charge, and a group such as OH is whole unless a note says otherwise. A layer's band edges are calculated apart, in the same functional on a k-mesh, and lined up by the potential at its inner atoms. They are the bulk material's, and lack a thin layer's confinement, though a monolayer's are those of the lone sheet. A crystal's have r²SCAN's shift from spin–orbit coupling, which nothing else has, and a glass's lie in the tails of its bands. Against 10 measured activation energies of H₂'s reaction with dangling bonds and of the H's loss, with zero-point terms, HSE06 was 0.35 eV off on average (16% of their size). That missed our marks, but beat predicting no change between like cases. The others' mean misses were: HISS 0.36 eV (17%), r²SCAN 0.39 eV (18%). At the Si and Ge of a channel, its barriers counted from H₂ in the gas were on average 0.33 eV too low (21%), and its energies to free an H atom 0.48 eV too high (18%). Some of the measured barriers count from H₂ dissolved in the oxide, which could move that first error by 0.1 eV (6%) either way. Those are all in Si, SiGe, SiC or SiO₂, and no other material's, passivant's or step's energy was checked. r²SCAN's anharmonic X–H stretches were on average 2.6% from 12 measured ones, some of them on free surfaces. That failed our check, as it did no better between like cases than predicting no change. Against 10 measured levels of dangling bonds at Si and SiC under SiO₂, HSE06 was 0.58 eV off on average (28% of the gap). That failed our check, as it did no better between like cases than predicting no change. On Si its +1/0 levels were on average 0.31 eV too low (28%), and its 0/−1 levels 0.13 eV too high (12%). On SiC those of a C adatom over a second-layer C, which may not be the measured centre, were 2.01 eV too high (62%). Against 46 measured levels of main-group defects in bulk crystals, placed in the middle of such stacks' channels, HSE06 gave a value for 43, and was 0.13 eV off on average (7% of the gap). That missed our marks, but beat predicting no change between like cases. Against 24 measured levels of transition metals placed likewise, HSE06 was 0.18 eV off on average (13% of the gap). That passed our check. Against 9 measured levels in insulators, which are less surely assigned, HSE06 gave a value for 7, and was 0.54 eV off on average (8% of the insulator's calculated gap), mostly too low. That missed our marks, but beat predicting no change between like cases. Against 36 measured valence offsets at insulators, HSE06 was 0.73 eV off on average (36% of their size), mostly too low. That missed our marks, but beat predicting no change between like cases. HSE06's isotropic hyperfine couplings were a median of 22% from 9 measured ones. That missed our marks, but beat predicting no change between like cases."], "members": [{"member": "at a depth of 0.7 Å (O134, which was bonded to three Al)", "note": "At mid-gap HSE06 has the charge +2 when bare, and +3 with the passivant. In HSE06's charge +3 the passivant has left the vacancy's neighbours, and bonds only to O62. That charge's energies and levels are those of the open vacancy with the passivant beside it. With the passivant: In HSE06 these atoms have left their sites in the clean stack, by up to 1.8 Å: in charge +3 and +1, Al179. The energies and levels of such a charge include that rearrangement."}, {"member": "at a depth of 1.2 Å (O101, which was bonded to two Al and one Ga)", "note": "At mid-gap HSE06 has the charge +2 when bare, and +3 with the passivant. Bare: In HSE06's charge +2 and +1 the atoms that have moved or rebonded reach nearly or right across the cell, so that form may need its own periodic images. In HSE06's charge +3 the passivant has left the vacancy's neighbours, and bonds only to O199. That charge's energies and levels are those of the open vacancy with the passivant beside it. In HSE06's charge +1 the passivated vacancy has moved or spread, by the test that the bare one has. Such a charge's energies and levels include that rearrangement. Bare: In r²SCAN charge +2 lies 0.56 eV lower, by its relaxation alone, once the defect has moved to a site nearby, which isn't counted here. Bare: In HSE06 these atoms have left their sites in the clean stack, by up to 1.6 Å: in charge +2, Ga11 and Al164; in charge +1, Al164. The energies and levels of such a charge include that rearrangement. With the passivant: In HSE06 these atoms have left their sites in the clean stack, by up to 1.7 Å: in charge +3, Ga11 and Al164. The energies and levels of such a charge include that rearrangement."}, {"member": "at a depth of 2.0 Å (O122, which was bonded to two Al and one Ga)", "note": "At mid-gap HSE06 has the charge +2 when bare, and +3 with the passivant. In HSE06's charge +3 the passivant has left the vacancy's neighbours, and bonds only to O199. The vacancy has itself moved or spread, so that charge's energies and levels include a rearrangement. This site's other passivants may count from the higher form, so their energies needn't compare with these. Bare: In HSE06's charge +2 the form given has rebonded, so that the defect left the site at which it was made, or spread into the glass. A level to a charge that stayed includes that rearrangement, which needn't be undone when the carrier returns. With the passivant: In HSE06 these atoms have left their sites in the clean stack, by up to 2.8 Å: in charge +3, Zn44, Al178 and O199; in charge +1, Al178. The energies and levels of such a charge include that rearrangement. With the passivant: In HSE06's charge +3 the stack has rebonded well beyond the defect, and an atom over 5 Å away has moved by over 1 Å. Its energy and levels include that rearrangement.", "HSE06": 4.07, "HISS": 4.2, "r²SCAN": 3.75}, {"member": "at a depth of 5.2 Å (O79, which was bonded to four Al)", "note": "At mid-gap HSE06 has the charge +2 when bare, and +3 with the passivant. In HSE06's charge +3 the passivant has left the vacancy's neighbours, and bonds only to O212. That charge's energies and levels are those of the open vacancy with the passivant beside it. In HSE06's charge +2 the passivant has left the vacancy's neighbours, and bonds only to O212. That charge's energies and levels are those of the open vacancy with the passivant beside it. Bare: In charge +1 the atoms ended in different forms in HSE06 and r²SCAN, so part of their difference is one of structure.", "HSE06": 4.02, "HISS": 4.34, "r²SCAN": 3.36}]}, {"quantity": "the energy that passivation takes up, in eV, with atoms exchanged with their elements and the Fermi level at mid-gap in amorphous InGa₃Zn₂O₈"}, {"quantity": "the level +3/+1 with the passivant, in eV over the valence edge of amorphous InGa₃Zn₂O₈", "methods_and_checks": ["Plane-wave PAW DFT, with waves that fade out about a cutoff of 510 eV and end at 561, the one k-point (¼, ¼, ¼) and 0.01 eV of Gaussian smearing. The meta-GGA r²SCAN and the screened hybrid HSE06 each relaxed all the atoms, at a fixed lattice. The learned potential PET-MAD proposed the forms. Each defect is in its lowest held charge, and a group such as OH is whole unless a note says otherwise. A layer's band edges are calculated apart, in the same functional on a k-mesh, and lined up by the potential at its inner atoms. They are the bulk material's, and lack a thin layer's confinement, though a monolayer's are those of the lone sheet. A crystal's have r²SCAN's shift from spin–orbit coupling, which nothing else has, and a glass's lie in the tails of its bands. Against 10 measured activation energies of H₂'s reaction with dangling bonds and of the H's loss, with zero-point terms, HSE06 was 0.35 eV off on average (16% of their size). That missed our marks, but beat predicting no change between like cases. The others' mean misses were: HISS 0.36 eV (17%), r²SCAN 0.39 eV (18%). At the Si and Ge of a channel, its barriers counted from H₂ in the gas were on average 0.33 eV too low (21%), and its energies to free an H atom 0.48 eV too high (18%). Some of the measured barriers count from H₂ dissolved in the oxide, which could move that first error by 0.1 eV (6%) either way. Those are all in Si, SiGe, SiC or SiO₂, and no other material's, passivant's or step's energy was checked. r²SCAN's anharmonic X–H stretches were on average 2.6% from 12 measured ones, some of them on free surfaces. That failed our check, as it did no better between like cases than predicting no change. Against 10 measured levels of dangling bonds at Si and SiC under SiO₂, HSE06 was 0.58 eV off on average (28% of the gap). That failed our check, as it did no better between like cases than predicting no change. On Si its +1/0 levels were on average 0.31 eV too low (28%), and its 0/−1 levels 0.13 eV too high (12%). On SiC those of a C adatom over a second-layer C, which may not be the measured centre, were 2.01 eV too high (62%). Against 46 measured levels of main-group defects in bulk crystals, placed in the middle of such stacks' channels, HSE06 gave a value for 43, and was 0.13 eV off on average (7% of the gap). That missed our marks, but beat predicting no change between like cases. Against 24 measured levels of transition metals placed likewise, HSE06 was 0.18 eV off on average (13% of the gap). That passed our check. Against 9 measured levels in insulators, which are less surely assigned, HSE06 gave a value for 7, and was 0.54 eV off on average (8% of the insulator's calculated gap), mostly too low. That missed our marks, but beat predicting no change between like cases. Against 36 measured valence offsets at insulators, HSE06 was 0.73 eV off on average (36% of their size), mostly too low. That missed our marks, but beat predicting no change between like cases. HSE06's isotropic hyperfine couplings were a median of 22% from 9 measured ones. That missed our marks, but beat predicting no change between like cases."], "members": [{"member": "at a depth of 0.7 Å (O134, which was bonded to three Al)", "note": "In HSE06's charge +3 the passivant has left the vacancy's neighbours, and bonds only to O62. That charge's energies and levels are those of the open vacancy with the passivant beside it. With the passivant: In HSE06 these atoms have left their sites in the clean stack, by up to 1.8 Å: in charge +3 and +1, Al179. The energies and levels of such a charge include that rearrangement.", "HSE06": 3.03, "HISS": 3.74, "TASK": 1.77, "r²SCAN": 2.07}, {"member": "at a depth of 1.2 Å (O101, which was bonded to two Al and one Ga)", "note": "In HSE06's charge +3 the passivant has left the vacancy's neighbours, and bonds only to O199. That charge's energies and levels are those of the open vacancy with the passivant beside it. In HSE06's charge +1 the passivated vacancy has moved or spread, by the test that the bare one has. Such a charge's energies and levels include that rearrangement. Bare: In r²SCAN charge +2 lies 0.56 eV lower, by its relaxation alone, once the defect has moved to a site nearby, which isn't counted here. Bare: In HSE06 these atoms have left their sites in the clean stack, by up to 1.6 Å: in charge +2, Ga11 and Al164; in charge +1, Al164. The energies and levels of such a charge include that rearrangement. With the passivant: In HSE06 these atoms have left their sites in the clean stack, by up to 1.7 Å: in charge +3, Ga11 and Al164. The energies and levels of such a charge include that rearrangement.", "HSE06": 2.84, "HISS": 3.41, "TASK": 1.73, "r²SCAN": 1.84}, {"member": "at a depth of 2.0 Å (O122, which was bonded to two Al and one Ga)", "note": "In HSE06's charge +3 the passivant has left the vacancy's neighbours, and bonds only to O199. The vacancy has itself moved or spread, so that charge's energies and levels include a rearrangement. This site's other passivants may count from the higher form, so their energies needn't compare with these. Bare: In HSE06's charge +2 the form given has rebonded, so that the defect left the site at which it was made, or spread into the glass. A level to a charge that stayed includes that rearrangement, which needn't be undone when the carrier returns. With the passivant: In HSE06 these atoms have left their sites in the clean stack, by up to 2.8 Å: in charge +3, Zn44, Al178 and O199; in charge +1, Al178. The energies and levels of such a charge include that rearrangement. With the passivant: In HSE06's charge +3 the stack has rebonded well beyond the defect, and an atom over 5 Å away has moved by over 1 Å. Its energy and levels include that rearrangement.", "HSE06": 3.23, "HISS": 3.95, "TASK": 2.08, "r²SCAN": 2.19}, {"member": "at a depth of 5.2 Å (O79, which was bonded to four Al)", "note": "In HSE06's charge +3 the passivant has left the vacancy's neighbours, and bonds only to O212. That charge's energies and levels are those of the open vacancy with the passivant beside it. In HSE06's charge +2 the passivant has left the vacancy's neighbours, and bonds only to O212. That charge's energies and levels are those of the open vacancy with the passivant beside it. Bare: In charge +1 the atoms ended in different forms in HSE06 and r²SCAN, so part of their difference is one of structure.", "HSE06": 2.57, "HISS": 3.24, "TASK": 1.48, "r²SCAN": 1.43}], "agreement": {"margin": 0.05, "HISS against HSE06": {"on_each_member's_sign": {"agree": 4, "disagree": 0}, "on_each_pair's_order": {"agree": 6, "disagree": 0}, "mean_difference": 0.668, "mean_absolute_difference_as_percent_of_the_mean_size": 22.9, "mean_absolute_difference_in_changes_between_members_as_percent_of_their_mean_size": 22.6}, "TASK against HSE06": {"on_each_member's_sign": {"agree": 4, "disagree": 0}, "on_each_pair's_order": {"agree": 5, "disagree": 0, "too_close_to_tell": 1}, "mean_difference": -1.15, "mean_absolute_difference_as_percent_of_the_mean_size": 39.5, "mean_absolute_difference_in_changes_between_members_as_percent_of_their_mean_size": 25.3}, "r²SCAN against HSE06": {"on_each_member's_sign": {"agree": 4, "disagree": 0}, "on_each_pair's_order": {"agree": 6, "disagree": 0}, "mean_difference": -1.03, "mean_absolute_difference_as_percent_of_the_mean_size": 35.5, "mean_absolute_difference_in_changes_between_members_as_percent_of_their_mean_size": 26.7}}}]}